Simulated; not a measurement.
{"formula": "Mg2Ga2Al3", "space_group": "C2/m", "property": "relaxed structure and formation energy", "method": {"name": "r²SCAN", "program": "dft", "known_error": "On alloys and other crystals with few anions or none in our tests, it missed measured formation enthalpies by 0.05 eV per atom and volumes by 1.5% on average. Its competing phases and elements may have used any of our builds. Put on one zero, their energies agreed within 0.13 meV per atom in nine of ten, but about one magnetic run in fifty ended in another state."}, "notes": ["A learned potential took the relaxation's first steps, and DFT finished it. No distortion of lower symmetry was looked for, except any that an order of spins or orbitals brings, so the crystal may be unstable against one.", "The hull is built from a list of measured and predicted phases of these elements, in the same method. Most of those were relaxed by a learned potential and then loosely by DFT, which in a few left the potential's cell as it was.", "The states at the Fermi level are averaged over about 0.1 eV.", "A label such as Al1 counts that element's sites, in the structure's order.", "The formation energy is relative to hcp Mg, α-Ga and fcc Al.", "Our list of phases has no other structure of this formula, so none was compared."], "values": {"formation_energy_eV_per_atom": -0.054, "energy_above_hull_meV_per_atom": 47, "cohesive_energy_eV_per_atom": 2.89, "band_gap_eV": 0.0, "states_at_fermi_level_per_eV_per_atom": 0.26, "unenhanced_sommerfeld_coefficient_mJ_per_K2_per_mol_of_atoms": 0.61, "density_g_per_cm3": 3.51, "volume_Å3_per_atom": 18.16, "magnetic_order": "none", "dimensions_of_bonding": 3, "is_polar": false, "nearest_neighbours_Å": {"Ga–Ga": 2.5, "Ga–Al": 2.62, "Mg–Ga": 2.72}, "neighbours": {"Mg": "5 Ga (1 at 2.72, 2 at 2.87 and 2 at 2.95 Å) and 6 Al (4 at 3.09, 1 at 3.10 and 1 at 3.13 Å)", "Ga": "1 Ga at 2.50 Å, 3 Al (1 at 2.62 and 2 at 2.65 Å) and 5 Mg (1 at 2.72, 2 at 2.87 and 2 at 2.95 Å)", "Al1": "2 Ga at 2.62 Å, 6 Al (4 at 2.87 and 2 at 3.00 Å) and 4 Mg at 3.09 Å [cuboctahedron]", "Al2": "2 Ga at 2.65 Å, 5 Al (2 at 2.81, 2 at 2.87 and 1 at 3.00 Å) and 4 Mg (2 at 3.09, 1 at 3.10 and 1 at 3.13 Å)"}, "shortest_distances_of_other_pairs_Å": {"Mg–Mg": 3.39}, "lowest_mixture_of_other_formulas": [{"formula": "MgGaAl", "space_group": "Pnma", "share_of_atoms": 0.857, "formation_energy_eV_per_atom": -0.119, "structure_is_from": "Alexandria"}, {"formula": "Al", "share_of_atoms": 0.143}], "energy_above_that_mixture_meV_per_atom": 47}, "structure": {"cell": {"a": 9.494, "b": 4.025, "c": 6.678, "beta": 94.78}, "sites": [["Mg", "4i", 0.3816, 0, 0.6767], ["Ga", "4i", 0.0943, 0, 0.6424], ["Al", "2a", 0, 0, 0], ["Al", "4i", 0.3111, 0, 0.1258]], "relaxed_in": "r²SCAN", "before_relaxation": {"source": "a calculated one from the Alexandria database", "space_group": "C2/m", "cell": {"a": 9.587, "b": 4.078, "c": 6.71, "beta": 94.22}, "sites": [["Mg", "4i", 0.385, 0, 0.6816], ["Ga", "4i", 0.0978, 0, 0.6402], ["Al", "2a", 0, 0, 0], ["Al", "4i", 0.3089, 0, 0.1242]]}}, "notes_on_the_results": {"notes": ["No moments survive from a start with parallel spins."]}, "run_times": {"relaxation_and_ground_state": ["The learned potential PET-MAD, first guess at the structure, which DFT may not use (7 atoms): 11 s on 4 vCPUs (Intel Xeon).", "r²SCAN single point, 3 runs (7 atoms): from 8 s (288 k-points, light settings) to 15 s (288 k-points, spin-polarised, light settings) on 4 vCPUs (AMD EPYC), summing to 34 s.", "r²SCAN single point (7 atoms, 768 k-points): 8 s on 16 vCPUs (AMD EPYC).", "r²SCAN relaxation, 2 runs (7 atoms): 10 s (300 k-points, 8 steps) and 11 s (768 k-points, 5 steps) on 16 vCPUs (AMD EPYC).", "r²SCAN single point with band energies (7 atoms, 360 k-points, bands at 482 k-points): 7 s on 16 vCPUs (AMD EPYC).", "Together these used 13 vCPU-minutes."]}}